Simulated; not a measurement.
{"kind": "a ferroelectric domain wall's energy and its barrier to moving", "material": "LiNbO₃", "phase": "the lithium niobate structure (R3c, on hexagonal axes), whose non-polar parent is R-3c", "condition": "a bulk crystal strained across its polar axis, by −1% in both directions, with c relaxed, as in a film", "wall": "180° wall on (10-10), the X wall", "method": "Plane-wave PAW DFT at 0 K, with no applied field and no zero-point energy, in our DFT code, whose builds are named with the runs below. The main method is r²SCAN+rVV10, on whose forces the structures were relaxed. The periodic cell has 170 sites and two walls, and is 25 Å long. Its first two vectors are the single domain's, and its third was free, under that domain's own stress, so that the energies are enthalpies. The two domains were joined at a plane and relaxed, from 2 starts. The learned potential PET-MAD then relaxed 15 shaken or shifted copies of one wall, and DFT tried 1 of the other forms that it found. The step is a climbing elastic band of 15 images, on which one wall moves by 1.46 Å to its next like place, everywhere at once. PET-MAD relaxed 2 starting paths, and DFT 2 of them, with steps that the potential proposed. Since the path can have several humps, each method's barrier is its highest single point among the images that lie over 60% of the way up its band, or up the main method's, less any that ties with the top. LDA and HSE06 may have a lower path of their own, or a higher point between two images. All that was done again in r²SCAN and PBEsol, each from its own relaxed crystal. The values in LDA and HSE06 are single points on the main method's structures, stretched to each one's own lattice, which tend to agree better than separate relaxations would. Our DFT code's energies are on a 2×4×1 k-mesh through Γ, where the relaxations had it shifted, at a cutoff of 540 eV (510 in HSE06). Its search for lower electronic states was on for each of those points, which were closed shells, without spin. A real wall moves far more easily, by small nuclei and with the help of heat.", "numerical_checks": "In a few early wurtzites and PbTiO₃, VASP's wall energies and barriers on the same structures lay within 3% of these. In 19 walls a search three times as wide changed no energy by over 0.1%, and lowered no barrier by over 3.4 mJ/m² (7%). In short cells of 17 wurtzites and PbTiO₃ the RPA's wall energies lay 3 to 14% over r²SCAN's, and its barriers within 9%. In AgI, CuI and CuBr its energies were 25 to 290% higher, and its barriers up to 41%. In nine fluorites its energies lay within 3%, but for the Pbca wall's, which were about 10 mJ/m² (35 to 71%) lower, and its barriers were up to 54% higher. In longer cells GaN's values moved by under 1%, and the energy and barrier of PbTiO₃'s 90° wall by 1.5 and 11%.", "series": ["The 180° wall on (10-10), the X wall, in bulk LiNbO₃ that is strained across its polar axis, changing the biaxial strain"], "lab_check": "No measured barrier or binding energy was found, nor any directly measured wall energy, so those are unchecked. The main method met all three marks on walls' structure, which were set beforehand. Across LiNbO₃'s Y wall Nb's shift changes by 55.5 pm, against an imaged 55 (1% more), and goes from −90% to +90% in 4.8 Å, against 2.6 to 5.2 (arXiv:1807.06525). The Y wall is 11% lower than the X wall, and is the one that real domains favour (as quoted in arXiv:1611.02059).", "doubts": ["Some of these results are doubtful; see the notes after them."], "wall_energy_mJ_per_m2": {"r²SCAN+rVV10": 201.8, "r²SCAN": 203.1, "PBEsol": 168.1, "LDA": 143.2, "HSE06": 205.5}, "barrier_to_one_step_mJ_per_m2": {"r²SCAN+rVV10": 27.3, "r²SCAN": 25.3, "PBEsol": 22.3, "LDA": 24.2, "HSE06": 22.9}, "agreement": "The methods agree on the sign of the wall's energy, and span 30% of the largest value. The methods agree on the sign of the barrier, and span 18% of the largest value.", "frame": "The wall lies in the xy plane, with the domain A above it and B below, and a step moves it upwards, so that B grows. From the non-polar parent, A's cations are shifted against its anions towards +x, and B's towards −x, and at a 90° wall both towards +z as well. A row is a line of atoms along x.", "in_r²SCAN+rVV10": {"single_domain": {"lattice_Å": {"a": 5.065, "c": 13.923}, "tensile_stress_GPa": {"a": -2.4, "c": 0.0}, "change_of_polarisation_as_the_wall_passes_by_Berry_phases_µC_per_cm2": 169.8}, "expansion_across_the_wall_pm": 0, "offset_of_A's_Nb_lattice_from_B's_along_x_and_y_pm": [26, 0], "width_2ξ_of_a_tanh_profile_Å": 2.0, "largest_polar_shift_along_y_in_the_wall_Å": 0.0, "rows_across_the_wall": {"columns": "element, height above the wall (Å), shift along x (Å) from the middle of its 6 oxygens, or for Li of the triangle that it passes through", "rows": ["Nb -5.1 -0.272", "Li -5.1 -0.738", "Nb -3.7 -0.253", "Li -3.7 -0.737", "Nb -2.2 -0.210", "Li -2.2 -0.674", "Nb -0.7 -0.129", "Li -0.7 -0.646", "Nb 0.7 0.129", "Li 0.7 0.647", "Nb 2.2 0.209", "Li 2.2 0.673", "Nb 3.7 0.254", "Li 3.7 0.738", "Nb 5.1 0.274", "Li 5.1 0.734"]}, "bonds_and_charges": {"about": "An ion's neighbours are the counter-ions within 1.27 times the mean of its three shortest bonds.", "in_a_domain": {"Li": {"ions_by_number_of_neighbours": {"6": 2}, "shortest_mean_longest_bond_Å": [2.004, 2.111, 2.218], "least_and_most_Bader_charge": [0.9, 0.9]}, "Nb": {"ions_by_number_of_neighbours": {"6": 2}, "shortest_mean_longest_bond_Å": [1.877, 2.001, 2.125], "least_and_most_Bader_charge": [2.87, 2.87]}, "O": {"least_and_most_Bader_charge": [-1.26, -1.26]}}, "within_2.9_Å_of_the_wall": {"O": {"least_and_most_Bader_charge": [-1.32, -1.22]}, "Li": {"ions_by_number_of_neighbours": {"6": 8}, "shortest_mean_longest_bond_Å": [1.967, 2.13, 2.385], "least_and_most_Bader_charge": [0.9, 0.9]}, "Nb": {"ions_by_number_of_neighbours": {"6": 8}, "shortest_mean_longest_bond_Å": [1.881, 1.989, 2.11], "least_and_most_Bader_charge": [2.9, 2.9]}}, "the_same_at_the_top_of_the_step": {"O": {"least_and_most_Bader_charge": [-1.32, -1.22]}, "Li": {"ions_by_number_of_neighbours": {"3": 1, "6": 7}, "shortest_mean_longest_bond_Å": [1.895, 2.115, 2.439], "least_and_most_Bader_charge": [0.9, 0.9]}, "Nb": {"ions_by_number_of_neighbours": {"6": 8}, "shortest_mean_longest_bond_Å": [1.882, 1.988, 2.138], "least_and_most_Bader_charge": [2.89, 2.91]}}}, "step": {"wall's_area_in_the_cell_Å2": 70.5, "images'_energies_meV": [0, 14, 45, 80, 107, 120, 118, 109, 102, 110, 120, 119, 106, 78, 44, 14, 0], "share_of_the_step's_dipole_by_formal_charges": [0.0, 0.05, 0.11, 0.17, 0.23, 0.31, 0.36, 0.43, 0.51, 0.59, 0.68, 0.72, 0.77, 0.83, 0.89, 0.94, 1.0], "furthest_move": "Li, by 1.28 Å", "field_that_would_tilt_every_image_below_the_start_to_first_order_MV_per_cm": 4.3}}, "in_r²SCAN": {"lattice_Å": {"a": 5.086, "c": 13.965}, "tensile_stress_GPa": {"a": -2.4, "c": 0.0}, "change_of_polarisation_as_the_wall_passes_by_Berry_phases_µC_per_cm2": 170.5, "width_2ξ_Å": 2.0}, "in_PBEsol": {"lattice_Å": {"a": 5.082, "c": 13.908}, "tensile_stress_GPa": {"a": -2.3, "c": 0.0}, "change_of_polarisation_as_the_wall_passes_by_Berry_phases_µC_per_cm2": 164.2, "width_2ξ_Å": 2.0}, "band_edges": {"about": "On the k-mesh, with the potentials lined up in the middles of the domains.", "r²SCAN+rVV10": {"gap_of_a_single_domain_eV": 4.024, "gap_of_the_cell_with_walls_eV": 3.203, "shifts_of_its_valence_and_conduction_edges_eV": [0.2, -0.63]}, "HSE06": {"gap_of_a_single_domain_eV": 5.03, "gap_of_the_cell_with_walls_eV": 4.203, "shifts_of_its_valence_and_conduction_edges_eV": [0.19, -0.64]}}, "structure_in_r²SCAN+rVV10": {"about": "The atoms within 5.5 Å of the plane where the domains were joined, in Å.", "cell": [[13.923, 0.0, 0.0], [0.0, 5.065, 0.0], [4.656, 2.533, 24.868]], "atoms": ["O 12.772 0.803 -5.302", "O 5.811 4.113 -5.302", "Li 2.751 2.462 -5.113", "Li 9.712 2.455 -5.114", "Nb -0.269 2.453 -5.125", "Nb 6.692 2.463 -5.125", "O 3.490 0.601 -5.073", "O 10.451 4.315 -5.073", "O 8.128 0.903 -5.008", "O 1.166 4.013 -5.008", "O 8.128 3.350 -3.841", "O 1.167 1.567 -3.842", "Li 12.015 -0.066 -3.658", "Li 5.053 -0.083 -3.658", "Nb 9.030 -0.069 -3.681", "Nb 2.068 -0.080 -3.681", "O 12.746 3.125 -3.626", "O 5.785 1.791 -3.627", "O 3.492 3.443 -3.524", "O 10.453 1.474 -3.524", "O 3.465 0.833 -2.368", "O 10.427 4.083 -2.369", "Li 7.411 2.474 -2.174", "Li 0.450 2.443 -2.174", "Nb 4.403 2.453 -2.176", "Nb 11.365 2.464 -2.176", "O 8.112 0.596 -2.163", "O 1.151 4.321 -2.163", "O 12.737 0.881 -2.088", "O 5.776 4.035 -2.088", "O 12.751 3.330 -0.937", "O 5.789 1.587 -0.938", "Li 2.710 -0.051 -0.760", "Li 9.672 -0.098 -0.760", "Nb -0.205 -0.061 -0.761", "Nb 6.757 -0.088 -0.762", "O 3.371 3.145 -0.716", "O 10.332 1.772 -0.715", "O 8.017 3.465 -0.553", "O 1.056 1.453 -0.553", "O 7.968 0.932 0.552", "O 1.006 3.985 0.552", "Li 13.275 2.482 0.760", "Li 6.313 2.435 0.760", "Nb 9.228 2.445 0.762", "Nb 2.267 2.471 0.762", "O 12.614 0.613 0.715", "O 5.653 4.304 0.715", "O 3.235 0.797 0.936", "O 10.196 4.120 0.936", "O 3.248 3.414 2.087", "O 10.209 1.503 2.087", "Li 8.573 5.007 2.172", "Li 1.611 4.975 2.172", "Nb 4.620 4.997 2.174", "Nb 11.581 4.984 2.175", "O 7.873 3.128 2.163", "O 0.912 1.788 2.163", "O 12.520 3.366 2.369", "O 5.559 1.550 2.369", "O 12.493 0.910 3.522", "O 5.531 4.006 3.523", "Li 3.972 2.468 3.660", "Li 10.934 2.448 3.661", "Nb 13.917 2.451 3.682", "Nb 6.956 2.465 3.682", "O 3.240 0.594 3.624", "O 10.202 4.323 3.624", "O 7.858 0.818 3.840", "O 0.896 4.099 3.840", "O 7.856 3.439 5.008", "O 0.894 1.478 5.008", "Li 13.228 4.993 5.108", "Li 6.267 4.989 5.108", "Nb 9.295 4.998 5.121", "Nb 2.334 4.984 5.121", "O 12.497 3.131 5.078", "O 5.535 1.786 5.078", "O 3.214 3.338 5.303", "O 10.176 1.578 5.303"]}, "notes_on_the_results": {"doubts": ["In r²SCAN+rVV10: The cell's two walls aren't alike, so the energy rests on their mean, while the step is one's."]}, "run_times": ["r²SCAN+rVV10 relaxation of the unit cell in our DFT code, with starts or steps proposed by the learned potential PET-MAD, and its Berry phases, 2 runs (10 atoms): 77 to 83 s each on 8 vCPUs (AMD EPYC).", "r²SCAN+rVV10 relaxations and elastic bands of a clean wall in our DFT code, with starts or steps proposed by the learned potential PET-MAD (170 atoms): 2,351 s on 16 vCPUs (AMD EPYC).", "r²SCAN+rVV10 elastic band in our DFT code, repeated with more images, with starts or steps proposed by the learned potential PET-MAD (170 atoms): 1,876 s on 16 vCPUs (Intel Xeon).", "r²SCAN+rVV10 single points in our DFT code, with a search for lower electronic states (170 atoms): 2,559 s on 16 vCPUs (AMD EPYC).", "LDA relaxation of the unit cell in our DFT code, with starts or steps proposed by the learned potential PET-MAD, and its Berry phases, 2 runs (10 atoms): 43 to 68 s each on 8 vCPUs (AMD EPYC).", "LDA single points in our DFT code, with a search for lower electronic states (170 atoms): 938 s on 16 vCPUs (Intel Xeon).", "HSE06 relaxation of the unit cell in our DFT code, with starts or steps proposed by the learned potential PET-MAD, 2 runs (10 atoms): 119 to 138 s each on 8 vCPUs (AMD EPYC).", "HSE06 single points in our DFT code, with a search for lower electronic states (170 atoms): 266 s on one H100.", "r²SCAN relaxation of the unit cell in our DFT code, with starts or steps proposed by the learned potential PET-MAD, and its Berry phases, 2 runs (10 atoms): 83 to 94 s each on 8 vCPUs (AMD EPYC).", "r²SCAN relaxations and elastic bands of a clean wall in our DFT code, with starts or steps proposed by the learned potential PET-MAD (170 atoms): 2,117 s on 16 vCPUs (AMD EPYC).", "r²SCAN elastic band in our DFT code, repeated with more images, with starts or steps proposed by the learned potential PET-MAD (170 atoms): 2,709 s on 16 vCPUs (Intel Xeon).", "r²SCAN single points in our DFT code, with a search for lower electronic states (170 atoms): 2,259 s on 16 vCPUs (AMD EPYC).", "PBEsol relaxation of the unit cell in our DFT code, with starts or steps proposed by the learned potential PET-MAD, and its Berry phases, 2 runs (10 atoms): 50 to 67 s each on 8 vCPUs (AMD EPYC).", "PBEsol relaxations and elastic bands of a clean wall in our DFT code, with starts or steps proposed by the learned potential PET-MAD (170 atoms): 1,067 s on 16 vCPUs (AMD EPYC).", "PBEsol elastic band in our DFT code, repeated with more images, with starts or steps proposed by the learned potential PET-MAD (170 atoms): 3,828 s on 16 vCPUs (Intel Xeon).", "PBEsol single points in our DFT code, with a search for lower electronic states (170 atoms): 1,058 s on 16 vCPUs (Intel Xeon)."]}